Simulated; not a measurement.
{"formula": "CdIn2S4", "space_group": "Fd-3m", "property": "relaxed structure and ground state", "method": {"name": "AM05", "program": "VASP 6.6.1", "in_general": "The crystal is relaxed with density functional theory in VASP, a plane-wave PAW code, using AM05, a GGA functional, with spin. DFT starts from a learned potential's guess (PET-MAD or PET-OMat) where that lies near the starting structure, and from the starting structure too where the guess goes far. A few collinear magnetic orders are tried wherever a moment survives, and the relaxation keeps the starting symmetry unless such an order lowers it. All this is at 0 K, for perfectly ordered crystals, without zero-point energy, spin–orbit coupling, a Hubbard U or long-range dispersion forces. VASP gives the energies, forces and stresses, and our own optimiser moves the atoms and the cell, with the stress corrected for the finite cutoff.", "caveats": ["It is calculated as a normal spinel, with all the Cd on the tetrahedral sites. Real samples can be partly inverted."]}, "values": {"volume_Å3_per_atom": 22.93, "density_g_per_cm3": 4.87, "band_gap_eV": 1.22, "least_direct_gap_eV": 1.34, "magnetic_order": "none"}, "structure": {"origin_choice": 2, "cell": {"a": 10.869}, "sites": [["Cd", "8a", 0.125, 0.125, 0.125], ["In", "16d", 0.5, 0.5, 0.5], ["S", "32e", 0.2594, 0.2594, 0.2594]], "relaxed_in": "AM05", "starting_structure": "a measured one from the Crystallography Open Database", "before_relaxation": {"space_group": "Fd-3m", "origin_choice": 2, "cell": {"a": 10.797}, "sites": [["Cd", "8a", 0.125, 0.125, 0.125], ["In", "16d", 0.5, 0.5, 0.5], ["S", "32e", 0.261, 0.261, 0.261]]}}, "measured": ["Measured at an unlisted temperature: a = 10.797 Å (Hahn and Klingler, Zeitschrift für anorganische und allgemeine Chemie, 1950; COD 9012323). The relaxed volume is 2.0% larger. In the measured cell, the relaxed fractional coordinates put every atom within 0.03 Å of its measured place."], "notes_on_the_results": {"notes": ["Relaxed CdIn₂S₄: space group Fd-3m, 14 atoms in the primitive cell, 22.93 Å³ per atom, 4.87 g/cm³", "Neighbours: Cd has 4 S at 2.53 Å [CdS₄ tetrahedron]. In has 6 S at 2.62 Å [InS₆ octahedron, angles 85 to 95°]. S has 1 Cd at 2.53 Å and 3 In at 2.62 Å. The shortest In–In distance is 3.84 Å.", "Elemental S couldn't be calculated in AM05, so there is no formation energy.", "Magnetism: no moments survive from a start with parallel spins.", "Band gap (AM05): 1.22 eV, indirect, from a point near k = (0.6, 0.6, 0) to Γ. The least direct gap is 1.34 eV, at Γ. Here k is in the reciprocal axes of the conventional cell."]}, "run_times": {"this_calculation": ["VASP, AM05 single point, 2 runs (14 atoms): 42 s (16 k-points, spin-polarised, light settings) and 55 s (4×4×4 k-mesh) on 16 vCPUs.", "The learned potential PET-OMat, finite-difference Hessian to precondition DFT's relaxation (14 atoms): 10 s on 4 vCPUs (AMD EPYC).", "VASP, AM05 relaxation (14 atoms, 16 k-points, 3 steps): 87 s on 16 vCPUs (AMD EPYC).", "VASP, AM05 single point with band energies (14 atoms, 3×3×3 k-mesh, bands at 30 k-points): 2.3 min on 16 vCPUs (Intel Xeon).", "Together these used 87 vCPU-minutes."]}}